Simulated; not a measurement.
{"formula": "La5Ir2Zn5", "space_group": "C2/m", "property": "plasma frequency and Fermi velocity", "method": {"name": "r²SCAN", "program": "The DFT code and BoltzTraP2 26.3.1", "known_error": "In our tests on 28 metals, its plasma frequencies missed the measured ones by 13% in the median and were mostly too high, most of all in the magnets Fe and FeSn, at 1.7 and 2.6 times the measured."}, "notes": ["BoltzTraP2 interpolated the bands from 4212 irreducible k-points. The sums over the Fermi surface are at 300 K, without spin–orbit coupling. The plasma frequency is Drude's, unscreened. All electrons are taken to have one mean free path λ, which isn't calculated. Correlations that make electrons heavier are left out."], "structure": {"cell": {"a": 15.985, "b": 4.397, "c": 11.428, "beta": 131.94}, "sites": [["La", "2a", 0, 0, 0], ["La", "4i", 0.2957, 0, 0.4132], ["La", "4i", 0.3839, 0, 0.19], ["Ir", "4i", 0.3917, 0, 0.7341], ["Zn", "2c", 0, 0, 0.5], ["Zn", "4i", 0.0593, 0, 0.3269], ["Zn", "4i", 0.2895, 0, 0.8424]], "relaxed_in": "r²SCAN", "starting_structure": "a calculated one from the Alexandria database"}, "values": {"plasma_frequency_eV": 2.71, "rms_fermi_velocity_1e5_m_per_s": 2.82, "resistivity_times_mean_free_path_1e-16_ohm_m2": 20.3, "lowest_plasma_frequency_eV": 2.48, "highest_plasma_frequency_eV": 3.06, "resistivity_times_mean_free_path_along_best_axis_1e-16_ohm_m2": 16.5, "resistivity_times_mean_free_path_along_worst_axis_1e-16_ohm_m2": 23.5}, "ground_state": {"method": "r²SCAN", "program": "dft", "energy_above_hull_meV_per_atom": 61, "magnetic_order": "none"}, "notes_on_the_results": {"notes": ["The plasma frequency is 3.06 eV along b, 2.56 at 7° from [10−1] and 2.48 at 17° from [101], with a root mean square of 2.71. On their own k-mesh, these sums have 0.88 states per eV and atom at the Fermi level.", "The resistivity times λ is 16.5 × 10⁻¹⁶ Ω m² along b, 22.3 at 16° from a and 23.5 at 16° from the normal to the ab plane, with a harmonic mean of 20.3."]}, "run_times": {"this_property": ["r²SCAN single point with band energies, 11 runs (12 atoms, 160 k-points): from 19 s (bands at 88 k-points) to 94 s (bands at 1,453 k-points) on 16 vCPUs (AMD EPYC), summing to 8.3 min.", "BoltzTraP2, band interpolation and Boltzmann transport, 4 runs (12 atoms, 8 bands): from 3 s (88 irreducible k-points) to 8 s (1,453 irreducible k-points) on 4 vCPUs (Intel Xeon), summing to 17 s.", "BoltzTraP2, band interpolation and Boltzmann transport (12 atoms, 8 bands, 4,212 irreducible k-points): 42 s on 32 vCPUs (AMD EPYC).", "Together these used 2.6 vCPU-hours."]}}